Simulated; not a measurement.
{"material": "monolayer MoSSe (Se side down) on NiSi₂(110)", "family": "contacts to monolayer semiconductors", "design": {"channel": "Se-down-MoSSe", "contact": "NiSi2", "face": "(110)"}, "system": "monolayer MoSSe (Se side down) on NiSi₂(110)", "channel": "MoSSe (Se side down)", "contact": "NiSi₂", "contact_structure": "fluorite", "contact_face": "(110)", "method": "One unstrained sheet on a slab of the contact, relaxed in r²SCAN+rVV10 by our DFT code, with 0.1 eV of Gaussian smearing, from a structure that the learned potential PET-MAD had chosen and relaxed. The free sheet's HSE06 band edges, with spin–orbit shifts from r²SCAN in VASP, are placed by the electrostatic potential at the sheet's innermost atoms. The values are the cells' weighted mean.", "check_against_measurements": {"summary": "Against published spectra of 18 monolayers on clean conductors (such as those of Bruix et al.), hole barriers were 0.20 eV off (root mean square, and 0.64 at worst), and the change from one channel to another 0.13 eV off, while three monolayer transistors' electron barriers (Xing et al. and Liu et al.) were 0.16 to 0.63 eV under the calculated ones. The change from one contact to another is much less sure: in those spectra it was 0.23 eV off, no better than predicting no change (0.20), and in devices, mostly of thicker flakes that were calculated as one sheet, it was 0.34 eV off against 0.42, a gain that rests on one laboratory's series, with only 5 of 14 large calculated changes measured at half their size or more. One more measured contact gave no result, as its relaxation didn't settle. A later comparison, with one spectrum each of MoSSe, WSSe, PtTe₂, phosphorene, arsenene and PbI₂ (such as that of Sakano et al.), was worse: their hole barriers were 0.38 eV off (0.73 for phosphorene), and a change of channel 0.41 eV, against 0.73 for predicting none. Beyond those, only the dichalcogenides of Mo and W, PtSe₂, InSe and GaSe were compared. The other properties, the metallic compounds and most of the other contacts weren't.", "properties": {"electron barrier": {"bar": "missed, with an error of 0.23 eV in a change of contact in spectra, against 0.20 for predicting no change, though it met the bar in devices and, over all the spectra, for a change of channel", "least_change_taken_as_resolved": "0.45 eV"}, "hole barrier": {"bar": "missed, with an error of 0.23 eV in a change of contact in spectra, against 0.20 for predicting no change, though it met the bar in devices and, over all the spectra, for a change of channel", "least_change_taken_as_resolved": "0.45 eV"}}, "failed": {"a barrier's change between two contacts, against spectra": "an error in a change of 0.23 eV, against a bar of 0.40 and 0.20 for predicting no change, though it beat that against devices"}}, "limits": "This is an ideal, clean and static contact to an undoped sheet, unlike a metal that is evaporated straight onto one. The free sheet's edges are moved rigidly, which leaves out the contact's screening of the gap and the mixing of their states. Barriers read from transistors can be far lower. Only pure Fe, Co and Ni have spin, and no charge density wave is looked for, though a contact's free top layer can relax into one. The sheet can shift one thin slab's work function by up to about 0.3 eV.", "notes": ["its edges are moved with the potential at its middle, so once carriers enter a band that lies on one side, the barriers can be off by about 0.3 eV"], "definitions": "The electron barrier is the sheet's conduction edge less the Fermi level, and the hole barrier the Fermi level less its valence edge. The spacing is between the two facing planes of atoms. The work of separation parts the two without letting either relax.", "free_sheet": {"structure": "Janus 2H", "lattice_A": [3.237, 3.237], "ionisation_energy_eV": 5.588, "electron_affinity_eV": 3.641}, "values": {"electron_barrier_eV": 1.203, "hole_barrier_eV": 0.744, "work_function_of_slab_underside_eV": 5.034, "vacuum_level_change_on_adding_sheet_eV": 0.554, "rigid_work_of_separation_J_per_m2": 0.366, "spacing_between_outer_planes_A": 3.342}, "cells": [{"contact_thickness": "5 planes", "contact_strains": [0.0429, 0.0218], "area_A2": 108.87, "weight": 0.5, "values": {"electron_barrier_eV": 1.26, "hole_barrier_eV": 0.688, "work_function_of_slab_underside_eV": 5.089, "vacuum_level_change_on_adding_sheet_eV": 0.556, "rigid_work_of_separation_J_per_m2": 0.364, "spacing_between_outer_planes_A": 3.348}, "largest_force_eV_per_A": 0.015, "structure_from_learned_potential": {"cell_A": [[-9.71, 0.0, 0.0], [3.237, -11.212, 0.0], [0.0, 0.0, 28.212]], "symbols": ["Mo", "S", "Se", "Mo", "S", "Se", "Mo", "S", "Se", "Mo", "S", "Se", "Mo", "S", "Se", "Mo", "S", "Se", "Mo", "S", "Se", "Mo", "S", "Se", "Mo", "S", "Se", "Mo", "S", "Se", "Mo", "S", "Se", "Mo", "S", "Se", "Si", "Si", "Si", "Si", "Si", "Si", "Si", "Si", "Si", "Si", "Ni", "Ni", "Ni", "Ni", "Ni", "Si", "Si", "Si", "Si", "Si", "Si", "Si", "Si", "Si", "Si", "Ni", "Ni", "Ni", "Ni", "Ni", "Si", "Si", "Si", "Si", "Si", "Si", "Si", "Si", "Si", "Si", "Ni", "Ni", "Ni", "Ni", "Ni", "Si", "Si", "Si", "Si", "Si", "Si", "Si", "Si", "Si", "Si", "Ni", "Ni", "Ni", "Ni", "Ni", "Si", "Si", "Si", "Si", "Si", "Si", "Si", "Si", "Si", "Si", "Ni", "Ni", "Ni", "Ni", "Ni"], "positions_A": [[-9.281, -15.665, 19.678], [-9.281, -13.794, 21.21], [-9.276, -13.795, 17.997], [-10.897, -12.86, 19.674], [-10.901, -10.993, 21.21], [-10.893, -10.989, 17.996], [-12.519, -10.06, 19.675], [-12.523, -8.188, 21.205], [-12.507, -8.189, 17.989], [-6.041, -15.663, 19.673], [-6.039, -13.793, 21.205], [-6.048, -13.797, 17.987], [-7.66, -12.86, 19.677], [-7.657, -10.989, 21.208], [-7.669, -10.994, 17.991], [-9.279, -10.056, 19.681], [-9.275, -8.186, 21.209], [-9.285, -8.194, 17.992], [-10.896, -7.255, 19.68], [-10.896, -5.384, 21.212], [-10.897, -5.387, 18.002], [-2.805, -15.666, 19.661], [-2.81, -13.799, 21.198], [-2.797, -13.79, 17.975], [-4.425, -12.861, 19.664], [-4.429, -10.996, 21.201], [-4.419, -10.992, 17.98], [-6.041, -10.06, 19.665], [-6.043, -8.19, 21.194], [-6.039, -8.195, 17.973], [-7.662, -7.258, 19.663], [-7.657, -5.39, 21.198], [-7.664, -5.386, 17.98], [-4.424, -7.254, 19.662], [-4.431, -5.39, 21.2], [-4.417, -5.382, 17.98], [0.024, -0.038, 14.565], [-3.218, -2.275, 14.561], [0.007, -6.75, 14.556], [-6.454, -4.523, 14.55], [-3.22, -9.013, 14.565], [-8.11, -2.2, 14.556], [-1.63, -4.449, 14.566], [1.604, -8.941, 14.546], [-4.867, -6.685, 14.555], [-4.878, 0.045, 14.567], [0.814, -4.482, 14.458], [-2.434, -6.729, 14.458], [-2.429, -0.004, 14.463], [-5.664, -8.97, 14.473], [-5.665, -2.242, 14.477], [-6.473, -7.848, 12.693], [0.0, -10.091, 12.693], [0.0, -3.364, 12.693], [-6.473, -1.121, 12.693], [-3.237, -5.606, 12.693], [-4.855, -10.091, 12.693], [-1.618, -1.121, 12.693], [-8.092, -5.606, 12.693], [-4.855, -3.364, 12.693], [-1.618, -7.848, 12.693], [-8.901, -1.121, 12.584], [-2.428, -3.364, 12.584], [0.809, -7.848, 12.584], [-5.664, -5.606, 12.584], [-2.428, -10.091, 12.584], [-6.473, -4.485, 10.776], [0.0, -6.727, 10.776], [0.0, 0.0, 10.776], [-3.237, -8.97, 10.776], [-3.237, -2.242, 10.776], [-4.855, -6.727, 10.776], [1.618, -8.97, 10.776], [-8.092, -2.242, 10.776], [-4.855, 0.0, 10.776], [-1.618, -4.485, 10.776], [-5.664, -8.97, 10.786], [-2.428, 0.0, 10.786], [0.809, -4.485, 10.786], [-5.664, -2.242, 10.786], [-2.428, -6.727, 10.786], [-6.473, -1.121, 8.874], [0.0, -3.364, 8.874], [-6.473, -7.848, 8.874], [-3.237, -5.606, 8.874], [0.0, -10.091, 8.874], [-4.855, -3.364, 8.874], [-8.092, -5.606, 8.874], [-4.855, -10.091, 8.874], [-1.618, -7.848, 8.874], [-1.618, -1.121, 8.874], [-5.664, -5.606, 8.959], [0.809, -7.848, 8.959], [-8.901, -1.121, 8.959], [-2.428, -10.091, 8.959], [-2.428, -3.364, 8.959], [-3.237, -8.97, 7.0], [-9.71, 0.0, 7.0], [-6.473, -4.485, 7.0], [-3.237, -2.242, 7.0], [0.0, -6.727, 7.0], [-4.855, 0.0, 7.0], [-8.092, -2.242, 7.0], [-4.855, -6.727, 7.0], [-1.618, -4.485, 7.0], [1.618, -8.97, 7.0], [-5.664, -2.242, 7.108], [0.809, -4.485, 7.108], [-5.664, -8.97, 7.108], [-2.428, -6.727, 7.108], [-2.428, 0.0, 7.108]]}, "structure_after_dft": {"cell_A": [[-9.71, 0.0, 0.0], [3.237, -11.212, 0.0], [0.0, 0.0, 28.212]], "symbols": ["Mo", "S", "Se", "Mo", "S", "Se", "Mo", "S", "Se", "Mo", "S", "Se", "Mo", "S", "Se", "Mo", "S", "Se", "Mo", "S", "Se", "Mo", "S", "Se", "Mo", "S", "Se", "Mo", "S", "Se", "Mo", "S", "Se", "Mo", "S", "Se", "Si", "Si", "Si", "Si", "Si", "Si", "Si", "Si", "Si", "Si", "Ni", "Ni", "Ni", "Ni", "Ni", "Si", "Si", "Si", "Si", "Si", "Si", "Si", "Si", "Si", "Si", "Ni", "Ni", "Ni", "Ni", "Ni", "Si", "Si", "Si", "Si", "Si", "Si", "Si", "Si", "Si", "Si", "Ni", "Ni", "Ni", "Ni", "Ni", "Si", "Si", "Si", "Si", "Si", "Si", "Si", "Si", "Si", "Si", "Ni", "Ni", "Ni", "Ni", "Ni", "Si", "Si", "Si", "Si", "Si", "Si", "Si", "Si", "Si", "Si", "Ni", "Ni", "Ni", "Ni", "Ni"], "positions_A": [[-9.28, -15.662, 19.616], [-9.282, -13.792, 21.14], [-9.276, -13.794, 17.931], [-10.898, -12.861, 19.608], [-10.907, -10.992, 21.134], [-10.888, -10.987, 17.925], [-12.518, -10.057, 19.599], [-12.529, -8.189, 21.125], [-12.502, -8.181, 17.911], [-6.04, -15.662, 19.607], [-6.031, -13.792, 21.125], [-6.054, -13.8, 17.907], [-7.659, -12.862, 19.614], [-7.648, -10.988, 21.131], [-7.677, -10.996, 17.917], [-9.28, -10.054, 19.624], [-9.269, -8.183, 21.141], [-9.291, -8.197, 17.925], [-10.895, -7.257, 19.623], [-10.894, -5.382, 21.14], [-10.899, -5.39, 17.929], [-2.804, -15.664, 19.58], [-2.813, -13.801, 21.11], [-2.795, -13.786, 17.884], [-4.424, -12.859, 19.583], [-4.426, -10.996, 21.112], [-4.419, -10.991, 17.887], [-6.038, -10.061, 19.587], [-6.039, -8.192, 21.108], [-6.042, -8.195, 17.884], [-7.66, -7.258, 19.592], [-7.65, -5.388, 21.113], [-7.672, -5.389, 17.895], [-4.426, -7.252, 19.587], [-4.435, -5.388, 21.117], [-4.409, -5.377, 17.898], [0.037, -0.058, 14.584], [-3.213, -2.302, 14.579], [0.018, -6.775, 14.583], [-6.446, -4.546, 14.577], [-3.215, -9.042, 14.584], [-8.118, -2.177, 14.58], [-1.639, -4.427, 14.588], [1.595, -8.916, 14.574], [-4.878, -6.667, 14.579], [-4.89, 0.06, 14.585], [0.815, -4.478, 14.502], [-2.433, -6.733, 14.507], [-2.43, -0.004, 14.513], [-5.661, -8.97, 14.522], [-5.665, -2.241, 14.533], [-6.473, -7.848, 12.732], [0.0, -10.091, 12.732], [0.0, -3.364, 12.732], [-6.473, -1.121, 12.732], [-3.237, -5.606, 12.732], [-4.855, -10.091, 12.732], [-1.618, -1.121, 12.732], [-8.092, -5.606, 12.732], [-4.855, -3.364, 12.732], [-1.618, -7.848, 12.732], [-8.901, -1.121, 12.62], [-2.428, -3.364, 12.62], [0.809, -7.848, 12.62], [-5.664, -5.606, 12.62], [-2.428, -10.091, 12.62], [-6.473, -4.485, 10.81], [0.0, -6.727, 10.81], [0.0, 0.0, 10.81], [-3.237, -8.97, 10.81], [-3.237, -2.242, 10.81], [-4.855, -6.727, 10.81], [1.618, -8.97, 10.81], [-8.092, -2.242, 10.81], [-4.855, 0.0, 10.81], [-1.618, -4.485, 10.81], [-5.664, -8.97, 10.819], [-2.428, 0.0, 10.819], [0.809, -4.485, 10.819], [-5.664, -2.242, 10.819], [-2.428, -6.727, 10.819], [-6.473, -1.121, 8.913], [0.0, -3.364, 8.913], [-6.473, -7.848, 8.913], [-3.237, -5.606, 8.913], [0.0, -10.091, 8.913], [-4.855, -3.364, 8.913], [-8.092, -5.606, 8.913], [-4.855, -10.091, 8.913], [-1.618, -7.848, 8.913], [-1.618, -1.121, 8.913], [-5.664, -5.606, 8.989], [0.809, -7.848, 8.989], [-8.901, -1.121, 8.989], [-2.428, -10.091, 8.989], [-2.428, -3.364, 8.989], [-3.237, -8.97, 7.054], [-9.71, 0.0, 7.054], [-6.473, -4.485, 7.054], [-3.237, -2.242, 7.054], [0.0, -6.727, 7.054], [-4.855, 0.0, 7.054], [-8.092, -2.242, 7.054], [-4.855, -6.727, 7.054], [-1.618, -4.485, 7.054], [1.618, -8.97, 7.054], [-5.664, -2.242, 7.142], [0.809, -4.485, 7.142], [-5.664, -8.97, 7.142], [-2.428, -6.727, 7.142], [-2.428, 0.0, 7.142]]}}, {"contact_thickness": "6 planes", "contact_strains": [0.0429, 0.0218], "area_A2": 108.87, "weight": 0.5, "values": {"electron_barrier_eV": 1.146, "hole_barrier_eV": 0.801, "work_function_of_slab_underside_eV": 4.98, "vacuum_level_change_on_adding_sheet_eV": 0.552, "rigid_work_of_separation_J_per_m2": 0.369, "spacing_between_outer_planes_A": 3.335}, "largest_force_eV_per_A": 0.022, "structure_from_learned_potential": {"cell_A": [[-9.71, 0.0, 0.0], [3.237, -11.212, 0.0], [0.0, 0.0, 30.09]], "symbols": ["Mo", "S", "Se", "Mo", "S", "Se", "Mo", "S", "Se", "Mo", "S", "Se", "Mo", "S", "Se", "Mo", "S", "Se", "Mo", "S", "Se", "Mo", "S", "Se", "Mo", "S", "Se", "Mo", "S", "Se", "Mo", "S", "Se", "Mo", "S", "Se", "Si", "Si", "Si", "Si", "Si", "Si", "Si", "Si", "Si", "Si", "Ni", "Ni", "Ni", "Ni", "Ni", "Si", "Si", "Si", "Si", "Si", "Si", "Si", "Si", "Si", "Si", "Ni", "Ni", "Ni", "Ni", "Ni", "Si", "Si", "Si", "Si", "Si", "Si", "Si", "Si", "Si", "Si", "Ni", "Ni", "Ni", "Ni", "Ni", "Si", "Si", "Si", "Si", "Si", "Si", "Si", "Si", "Si", "Si", "Ni", "Ni", "Ni", "Ni", "Ni", "Si", "Si", "Si", "Si", "Si", "Si", "Si", "Si", "Si", "Si", "Ni", "Ni", "Ni", "Ni", "Ni", "Si", "Si", "Si", "Si", "Si", "Si", "Si", "Si", "Si", "Si", "Ni", "Ni", "Ni", "Ni", "Ni"], "positions_A": [[-9.283, -15.666, 21.556], [-9.284, -13.795, 23.087], [-9.279, -13.796, 19.875], [-10.9, -12.861, 21.551], [-10.904, -10.994, 23.087], [-10.895, -10.99, 19.874], [-12.522, -10.06, 21.552], [-12.526, -8.189, 23.082], [-12.509, -8.189, 19.866], [-6.043, -15.664, 21.55], [-6.041, -13.794, 23.082], [-6.051, -13.798, 19.864], [-7.663, -12.861, 21.555], [-7.659, -10.99, 23.085], [-7.673, -10.996, 19.867], [-9.281, -10.058, 21.558], [-9.277, -8.187, 23.086], [-9.288, -8.195, 19.871], [-10.899, -7.256, 21.557], [-10.898, -5.385, 23.09], [-10.9, -5.388, 19.879], [-2.808, -15.666, 21.538], [-2.813, -13.8, 23.075], [-2.799, -13.79, 19.85], [-4.427, -12.862, 21.54], [-4.432, -10.997, 23.078], [-4.422, -10.993, 19.857], [-6.044, -10.061, 21.541], [-6.046, -8.191, 23.071], [-6.042, -8.197, 19.848], [-7.664, -7.258, 21.54], [-7.659, -5.39, 23.074], [-7.667, -5.387, 19.857], [-4.427, -7.255, 21.538], [-4.434, -5.391, 23.077], [-4.419, -5.383, 19.858], [0.037, -0.054, 16.435], [-3.203, -2.293, 16.433], [0.022, -6.769, 16.428], [-6.439, -4.54, 16.421], [-3.208, -9.029, 16.436], [-8.123, -2.186, 16.426], [-1.645, -4.433, 16.437], [1.588, -8.923, 16.419], [-4.881, -6.67, 16.425], [-4.891, 0.059, 16.436], [0.814, -4.483, 16.349], [-2.435, -6.73, 16.35], [-2.429, -0.004, 16.354], [-5.665, -8.97, 16.365], [-5.665, -2.244, 16.369], [-6.473, -7.848, 14.586], [0.0, -10.091, 14.586], [0.0, -3.364, 14.586], [-6.473, -1.121, 14.586], [-3.237, -5.606, 14.586], [-4.855, -10.091, 14.586], [-1.618, -1.121, 14.586], [-8.092, -5.606, 14.586], [-4.855, -3.364, 14.586], [-1.618, -7.848, 14.586], [-8.901, -1.121, 14.425], [-2.428, -3.364, 14.425], [0.809, -7.848, 14.425], [-5.664, -5.606, 14.425], [-2.428, -10.091, 14.425], [-6.473, -4.485, 12.626], [0.0, -6.727, 12.626], [0.0, 0.0, 12.626], [-3.237, -8.97, 12.626], [-3.237, -2.242, 12.626], [-4.855, -6.727, 12.626], [1.618, -8.97, 12.626], [-8.092, -2.242, 12.626], [-4.855, 0.0, 12.626], [-1.618, -4.485, 12.626], [-5.664, -8.97, 12.687], [-2.428, 0.0, 12.687], [0.809, -4.485, 12.687], [-5.664, -2.242, 12.687], [-2.428, -6.727, 12.687], [-6.473, -1.121, 10.795], [0.0, -3.364, 10.795], [-6.473, -7.848, 10.795], [-3.237, -5.606, 10.795], [0.0, -10.091, 10.795], [-4.855, -3.364, 10.795], [-8.092, -5.606, 10.795], [-4.855, -10.091, 10.795], [-1.618, -7.848, 10.795], [-1.618, -1.121, 10.795], [-5.664, -5.606, 10.741], [0.809, -7.848, 10.741], [-8.901, -1.121, 10.741], [-2.428, -10.091, 10.741], [-2.428, -3.364, 10.741], [-3.237, -8.97, 8.848], [-9.71, 0.0, 8.848], [-6.473, -4.485, 8.848], [-3.237, -2.242, 8.848], [0.0, -6.727, 8.848], [-4.855, 0.0, 8.848], [-8.092, -2.242, 8.848], [-4.855, -6.727, 8.848], [-1.618, -4.485, 8.848], [1.618, -8.97, 8.848], [-5.664, -2.242, 8.986], [0.809, -4.485, 8.986], [-5.664, -8.97, 8.986], [-2.428, -6.727, 8.986], [-2.428, 0.0, 8.986], [-3.237, -5.606, 7.0], [-6.473, -7.848, 7.0], [-6.473, -1.121, 7.0], [0.0, -10.091, 7.0], [0.0, -3.364, 7.0], [-1.618, -7.848, 7.0], [-4.855, -10.091, 7.0], [-4.855, -3.364, 7.0], [-1.618, -1.121, 7.0], [-8.092, -5.606, 7.0], [-2.428, -10.091, 7.086], [-8.901, -1.121, 7.086], [-5.664, -5.606, 7.086], [-2.428, -3.364, 7.086], [0.809, -7.848, 7.086]]}, "structure_after_dft": {"cell_A": [[-9.71, 0.0, 0.0], [3.237, -11.212, 0.0], [0.0, 0.0, 30.09]], "symbols": ["Mo", "S", "Se", "Mo", "S", "Se", "Mo", "S", "Se", "Mo", "S", "Se", "Mo", "S", "Se", "Mo", "S", "Se", "Mo", "S", "Se", "Mo", "S", "Se", "Mo", "S", "Se", "Mo", "S", "Se", "Mo", "S", "Se", "Mo", "S", "Se", "Si", "Si", "Si", "Si", "Si", "Si", "Si", "Si", "Si", "Si", "Ni", "Ni", "Ni", "Ni", "Ni", "Si", "Si", "Si", "Si", "Si", "Si", "Si", "Si", "Si", "Si", "Ni", "Ni", "Ni", "Ni", "Ni", "Si", "Si", "Si", "Si", "Si", "Si", "Si", "Si", "Si", "Si", "Ni", "Ni", "Ni", "Ni", "Ni", "Si", "Si", "Si", "Si", "Si", "Si", "Si", "Si", "Si", "Si", "Ni", "Ni", "Ni", "Ni", "Ni", "Si", "Si", "Si", "Si", "Si", "Si", "Si", "Si", "Si", "Si", "Ni", "Ni", "Ni", "Ni", "Ni", "Si", "Si", "Si", "Si", "Si", "Si", "Si", "Si", "Si", "Si", "Ni", "Ni", "Ni", "Ni", "Ni"], "positions_A": [[-9.281, -15.663, 21.47], [-9.284, -13.793, 22.994], [-9.277, -13.795, 19.785], [-10.901, -12.862, 21.461], [-10.909, -10.993, 22.988], [-10.889, -10.988, 19.779], [-12.52, -10.057, 21.453], [-12.531, -8.19, 22.979], [-12.504, -8.182, 19.765], [-6.042, -15.663, 21.46], [-6.032, -13.793, 22.979], [-6.056, -13.801, 19.76], [-7.661, -12.863, 21.468], [-7.65, -10.989, 22.985], [-7.68, -10.998, 19.771], [-9.282, -10.055, 21.478], [-9.271, -8.184, 22.994], [-9.293, -8.198, 19.779], [-10.898, -7.258, 21.476], [-10.896, -5.383, 22.994], [-10.901, -5.391, 19.784], [-2.806, -15.664, 21.433], [-2.815, -13.802, 22.964], [-2.796, -13.786, 19.737], [-4.425, -12.861, 21.436], [-4.428, -10.997, 22.965], [-4.42, -10.992, 19.74], [-6.041, -10.062, 21.44], [-6.041, -8.193, 22.962], [-6.044, -8.197, 19.736], [-7.662, -7.26, 21.445], [-7.652, -5.389, 22.966], [-7.674, -5.39, 19.748], [-4.428, -7.253, 21.44], [-4.438, -5.39, 22.97], [-4.411, -5.378, 19.752], [0.036, -0.059, 16.441], [-3.21, -2.304, 16.44], [0.022, -6.778, 16.44], [-6.445, -4.547, 16.433], [-3.211, -9.04, 16.438], [-8.118, -2.177, 16.437], [-1.642, -4.426, 16.442], [1.595, -8.912, 16.434], [-4.88, -6.666, 16.436], [-4.889, 0.062, 16.442], [0.814, -4.479, 16.39], [-2.432, -6.731, 16.395], [-2.429, -0.003, 16.399], [-5.66, -8.968, 16.409], [-5.665, -2.241, 16.419], [-6.473, -7.848, 14.629], [0.0, -10.091, 14.629], [0.0, -3.364, 14.629], [-6.473, -1.121, 14.629], [-3.237, -5.606, 14.629], [-4.855, -10.091, 14.629], [-1.618, -1.121, 14.629], [-8.092, -5.606, 14.629], [-4.855, -3.364, 14.629], [-1.618, -7.848, 14.629], [-8.901, -1.121, 14.448], [-2.428, -3.364, 14.448], [0.809, -7.848, 14.448], [-5.664, -5.606, 14.448], [-2.428, -10.091, 14.448], [-6.473, -4.485, 12.657], [0.0, -6.727, 12.657], [0.0, 0.0, 12.657], [-3.237, -8.97, 12.657], [-3.237, -2.242, 12.657], [-4.855, -6.727, 12.657], [1.618, -8.97, 12.657], [-8.092, -2.242, 12.657], [-4.855, 0.0, 12.657], [-1.618, -4.485, 12.657], [-5.664, -8.97, 12.737], [-2.428, 0.0, 12.737], [0.809, -4.485, 12.737], [-5.664, -2.242, 12.737], [-2.428, -6.727, 12.737], [-6.473, -1.121, 10.844], [0.0, -3.364, 10.844], [-6.473, -7.848, 10.844], [-3.237, -5.606, 10.844], [0.0, -10.091, 10.844], [-4.855, -3.364, 10.844], [-8.092, -5.606, 10.844], [-4.855, -10.091, 10.844], [-1.618, -7.848, 10.844], [-1.618, -1.121, 10.844], [-5.664, -5.606, 10.766], [0.809, -7.848, 10.766], [-8.901, -1.121, 10.766], [-2.428, -10.091, 10.766], [-2.428, -3.364, 10.766], [-3.237, -8.97, 8.886], [-9.71, 0.0, 8.886], [-6.473, -4.485, 8.886], [-3.237, -2.242, 8.886], [0.0, -6.727, 8.886], [-4.855, 0.0, 8.886], [-8.092, -2.242, 8.886], [-4.855, -6.727, 8.886], [-1.618, -4.485, 8.886], [1.618, -8.97, 8.886], [-5.664, -2.242, 9.04], [0.809, -4.485, 9.04], [-5.664, -8.97, 9.04], [-2.428, -6.727, 9.04], [-2.428, 0.0, 9.04], [-3.237, -5.606, 7.071], [-6.473, -7.848, 7.071], [-6.473, -1.121, 7.071], [0.0, -10.091, 7.071], [0.0, -3.364, 7.071], [-1.618, -7.848, 7.071], [-4.855, -10.091, 7.071], [-4.855, -3.364, 7.071], [-1.618, -1.121, 7.071], [-8.092, -5.606, 7.071], [-2.428, -10.091, 7.127], [-8.901, -1.121, 7.127], [-5.664, -5.606, 7.127], [-2.428, -3.364, 7.127], [0.809, -7.848, 7.127]]}}], "notes_on_the_results": {"notes": ["the sheet is polar, so its ionisation energy and affinity are those of the side that faces the contact; on the free sheet's far side the vacuum level differs from that side's by +0.74 eV, in r²SCAN"]}, "run_times": ["starting structure from the learned potential PET-MAD, 2 runs (111 to 126 atoms): 50 to 54 s each on 16 vCPUs (AMD EPYC).", "r²SCAN+rVV10 relaxation in our DFT code, 2 runs (111 to 126 atoms): 415 to 551 s each on 60 vCPUs (AMD EPYC, Intel Xeon).", "r²SCAN+rVV10 single point in our DFT code, 2 runs (111 to 126 atoms): 179 to 302 s each on 60 vCPUs (AMD EPYC, Intel Xeon).", "r²SCAN+rVV10 single points on the whole and its two parts in our DFT code, 2 runs (111 to 126 atoms): 227 to 395 s each on 60 vCPUs (AMD EPYC, Intel Xeon)."]}